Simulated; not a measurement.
{"material": "AlN with Sc on 41.7% of the cation sites, with the dopants in quasi-random arrangement 4, stress-free", "series": ["AlN with 20 Sc on cation sites, in a cell of 48 formula units, stress-free: the dopants' arrangement changes", "AlN with n Sc on cation sites, in a cell of 48 formula units, with the dopants in quasi-random arrangement 4, stress-free: the number n changes"], "method": "Plane-wave PAW DFT in our DFT code, with static nuclei, in a neutral periodic cell of 48 formula units, Al28Sc20N48. Structures were searched with the learned potential PET-MAD, which also proposed the steps, and relaxed on r²SCAN+rVV10's forces at the k-point (¼, ¼, ¼). Values in r²SCAN, PBEsol and LDA are each relaxed again in that functional, on its own lattice, and HSE06's are single points on the r²SCAN+rVV10 structures. Energies, gaps and charges are taken on four k-points that include Γ, after a search for lower electronic states, which also tries spin in the main method, and in the others if the gap is narrow. A gap is between the last filled and the first empty level there, a defect's included. The smooth cutoff is centred at 570 eV, or 510 eV in HSE06. The cell's size and c/a are free, and it keeps its hexagonal shape. The cations are in one fixed quasi-random arrangement. Coordinations are Hoppe's effective ones, with their weighted bond lengths. The dopants' and vacancies' sites aren't searched again in the reversed state, so it can differ in energy. Uniform reversal is a climbing elastic band on which the columns of atoms along c are held in step. The atoms are otherwise free. A barrier is its top over the starting state. That top wasn't tested for a second unstable direction, so a lower way may lie beside it. The polarisation is half the charge that a reversal moves along c, by Berry phases. Those phases, and the images' and the reversed state's energies, are at (¼, ¼, ¼). The steepest slope is the field along c at which the band's own path would run downhill throughout. Nothing is relaxed in a field, so it only estimates the intrinsic coercive field. Real films switch by nuclei and moving walls, at lower fields. The free path holds no atoms, and its barrier depends on the cell's size. It was searched with PET-MAD, on which its way between the saddles rests. The other methods have only the saddle that is highest in the main one.", "known_errors": ["The checks against measurements give mean differences, for r²SCAN+rVV10 unless another method is named. Our marks were set beforehand. A value's is in brackets, and changes between compositions or stresses have to be within 50% of their size, with 80% going the right way.", "The polarisation, against the remanent one of AlScN, AlBN, AlYN, AlGdN, GaScN and ZnMgO films: 7% off on 15 values (mark 10%); the changes are 37% off; 6 of 6 go the right way. This met our marks.", "The steepest slope of a uniform reversal's energy against its polarisation, in stress-free cells, against alloy films' coercive fields: 4.0 times as large on 9 values (mark 50%). This missed our marks. In clamped AlScN it's 6 times. Films switch by nuclei and moving walls.", "That slope's relative changes, against those of coercive fields: the changes are 39% off; 12 of 14 go the right way. This met our marks.", "Barriers have no measured values. Other dopants weren't checked, nor the effects of vacancies.", "VASP's r²SCAN+rVV10 differs by 1% on 6 barriers (of 228 meV per formula unit on average).", "In undoped crystals, on 24 barriers (of 409 meV per formula unit on average), the differences from the RPA are 3% for r²SCAN+rVV10, 4% for r²SCAN, 8% for PBEsol, 4% for LDA and 2% for HSE06.", "The free path is searched twice, the second time harder, and the lower sound one is kept. ", "Our DFT code warns that the Berry phases' mesh is coarse, but 2×2×4 k-points changed 7 polarisations by 0.2% at most.", "Another quasi-random arrangement of the dopants changed 12 uniform barriers by 4% on average, and 19 meV per formula unit at most."], "doubts": ["Some of these results are doubtful; see the notes after them."], "starting_state": {"r²SCAN+rVV10": {"a_A": 3.315, "c_A": 4.937, "c_over_a": 1.489, "mean_u": 0.4041, "least_and_most_buckling_of_a_column_A": [0.31, 0.59], "volume_per_cation_site_A3": 23.49, "by_element": {"Al": {"coordination": 4.0, "bond_A": 1.908, "bader_charge_e": 2.49}, "Sc": {"coordination": 4.0, "bond_A": 2.084, "bader_charge_e": 1.89}, "N": {"coordination": 3.8, "bond_A": 1.961, "bader_charge_e": -2.24}}}, "gap_eV": {"r²SCAN+rVV10": 3.48, "HSE06": 4.33}}, "uniform_reversal": {"by the layered hexagonal structure": {"motion": "Each buckled layer flattens, and buckles the other way.", "barrier_meV_per_formula_unit": {"r²SCAN+rVV10": 48.2, "r²SCAN": 57.0, "PBEsol": 22.6, "LDA": 15.6, "HSE06": 47.4}, "polarisation_uC_per_cm2": {"r²SCAN+rVV10": 99.4, "r²SCAN": 101.3, "PBEsol": 94.9, "LDA": 91.7}, "steepest_slope_as_a_field_there_and_back_MV_per_cm": {"r²SCAN+rVV10": [8.1, 9.0], "r²SCAN": [8.9, 9.9], "PBEsol": [4.6, 5.4], "LDA": [3.7, 4.6]}, "reversed_state's_energy_meV_per_formula_unit": {"r²SCAN+rVV10": -6.3, "r²SCAN": -6.3, "PBEsol": -5.3, "LDA": -5.3}, "r²SCAN+rVV10": {"anions'_mean_travel_against_the_cations_A": 0.951, "effective_charge_of_an_anion_over_that_travel_e": -3.07, "images": {"charge_switched_uC_per_cm2": [0.0, 7.6, 17.4, 29.4, 44.8, 65.3, 98.7, 132.7, 154.7, 171.0, 182.4, 191.6, 198.8], "energy_meV_per_formula_unit": [0.0, 3.6, 13.8, 27.8, 41.4, 47.5, 42.5, 47.2, 39.4, 22.9, 8.0, -2.6, -6.3], "largest_force_left_eV_per_A": 0.05}}, "top": {"r²SCAN+rVV10": {"a_A": 3.435, "c_A": 4.416, "c_over_a": 1.286, "mean_u": 0.4698, "least_and_most_buckling_of_a_column_A": [0.08, 0.17], "volume_per_cation_site_A3": 22.57, "by_element": {"Al": {"coordination": 4.2, "bond_A": 1.951, "bader_charge_e": 2.5}, "Sc": {"coordination": 4.7, "bond_A": 2.116, "bader_charge_e": 1.88}, "N": {"coordination": 4.2, "bond_A": 2.007, "bader_charge_e": -2.25}}}, "gap_eV": {"r²SCAN+rVV10": 1.86, "HSE06": 2.66}}}}, "lowest_free_path_found": {"search": "PET-MAD relaxed 10 paths, towards 1 reversed state. The one that was kept, by its r²SCAN+rVV10 top, began as the route by the layered hexagonal structure, taken as a moving front. It has 1 high summit in PET-MAD, of which r²SCAN+rVV10 refined 1.", "barrier_meV_per_formula_unit": {"r²SCAN+rVV10": 42.8, "r²SCAN": 52.5, "PBEsol": 16.8, "HSE06": 41.9}, "note": "Its columns are in step at its top, as at a saddle of uniform reversal, though a single atom can lead the motion there. That top is lower than the bands above found.", "r²SCAN+rVV10": {"barrier_eV_per_cell": 2.05, "columns_at_the_top": {"under a fifth of the way": 0, "on their way": 24, "over four fifths of the way": 0}}, "top": {"r²SCAN+rVV10": {"a_A": 3.458, "c_A": 4.327, "c_over_a": 1.252, "mean_u": 0.4936, "least_and_most_buckling_of_a_column_A": [-0.03, 0.15], "volume_per_cation_site_A3": 22.4, "by_element": {"Al": {"coordination": 4.5, "bond_A": 1.977, "bader_charge_e": 2.51}, "Sc": {"coordination": 4.8, "bond_A": 2.12, "bader_charge_e": 1.88}, "N": {"coordination": 4.5, "bond_A": 2.027, "bader_charge_e": -2.25}}}, "gap_eV": {"r²SCAN+rVV10": 1.69, "HSE06": 2.5}}}, "changes": {"from": "AlN with Sc on 41.7% of the cation sites, stress-free", "the barrier to uniform reversal by the layered hexagonal structure, in meV per formula unit": {"r²SCAN+rVV10": 3.5, "r²SCAN": 3.3, "PBEsol": 1.8, "HSE06": 3.5, "methods_agree_on_the_sign": "too close to tell", "note": "In the other case the band may not take the lowest way."}, "the barrier on the lowest free path found, in meV per formula unit": {"r²SCAN+rVV10": 5.1, "PBEsol": 2.2, "HSE06": 4.8, "methods_agree_on_the_sign": "yes among these, but there is no value in r²SCAN and LDA", "note": "The other case's record lists a doubt on this."}, "the polarisation that reverses by the layered hexagonal structure, in μC/cm²": {"r²SCAN+rVV10": -3.1, "r²SCAN": -3.4, "PBEsol": -3.6, "LDA": -3.7, "methods_agree_on_the_sign": "yes"}}, "r²SCAN+rVV10_structure_at_the_top_by_the_layered_hexagonal_structure": {"cell_A": [[10.305, 0.0, 0.0], [0.0, 11.9, 0.0], [0.0, 0.0, 8.833]], "fractional_positions": {"Al": "0.9982 0.9971 0.9783; 0.0023 0.1655 0.2415; 0.1654 0.4192 0.2385; 0.9978 0.0006 0.4907; 0.0011 0.1612 0.7290; 0.0019 0.5072 0.9900; 0.1613 0.7548 0.9890; 0.0008 0.6688 0.2247; 0.1623 0.9242 0.2368; 0.9973 0.6714 0.7424; 0.1553 0.9163 0.7317; 0.3282 0.1592 0.2421; 0.3308 0.9948 0.4928; 0.4970 0.2441 0.4889; 0.3291 0.1567 0.7275; 0.5012 0.7521 0.9803; 0.3289 0.6703 0.2392; 0.3335 0.5029 0.4868; 0.5025 0.7497 0.4890; 0.5050 0.9121 0.7381; 0.6708 0.9925 0.9876; 0.8425 0.4147 0.2338; 0.8364 0.2501 0.4901; 0.8418 0.4231 0.7360; 0.8374 0.7526 0.9761; 0.8346 0.7543 0.4930; 0.6730 0.6741 0.7388; 0.8361 0.9142 0.7395", "Sc": "0.1632 0.2469 0.9839; 0.1681 0.2442 0.4811; 0.1595 0.4170 0.7295; 0.9984 0.5068 0.4746; 0.1594 0.7570 0.4732; 0.3256 0.9907 0.9711; 0.4946 0.2408 0.9795; 0.4934 0.4143 0.2351; 0.4989 0.4150 0.7299; 0.3265 0.5108 0.9836; 0.4900 0.9133 0.2294; 0.3306 0.6785 0.7271; 0.8432 0.2502 0.9770; 0.6710 0.1682 0.2345; 0.6668 0.9914 0.4809; 0.6710 0.1611 0.7303; 0.6748 0.5038 0.9799; 0.6708 0.6712 0.2288; 0.8460 0.9145 0.2270; 0.6723 0.5018 0.4833", "N": "0.0115 0.0092 0.2145; 0.1672 0.2493 0.2259; 0.9873 0.1588 0.4723; 0.1759 0.4211 0.4668; 0.9951 0.9994 0.7180; 0.1656 0.2365 0.7169; 0.0012 0.1515 0.9599; 0.1550 0.4228 0.9714; 0.0029 0.5027 0.2175; 0.1650 0.7561 0.2186; 0.9857 0.6763 0.4577; 0.1626 0.9321 0.4706; 0.9917 0.5138 0.7188; 0.1491 0.7578 0.7166; 0.0033 0.6684 0.9731; 0.1477 0.9097 0.9622; 0.3181 0.0026 0.2187; 0.4850 0.2397 0.2233; 0.3439 0.1539 0.4742; 0.4908 0.4103 0.4743; 0.3305 0.9899 0.7179; 0.4889 0.2385 0.7157; 0.3275 0.1585 0.9578; 0.4982 0.4168 0.9706; 0.3195 0.5091 0.2242; 0.4881 0.7419 0.2123; 0.3430 0.6651 0.4673; 0.4857 0.9083 0.4734; 0.3304 0.5056 0.7164; 0.5133 0.7536 0.7199; 0.3290 0.6867 0.9694; 0.5113 0.9118 0.9648; 0.6682 0.9948 0.2193; 0.8506 0.2550 0.2207; 0.6689 0.1740 0.4742; 0.8373 0.4061 0.4668; 0.6697 0.9856 0.7199; 0.8474 0.2586 0.7172; 0.6716 0.1531 0.9702; 0.8500 0.4246 0.9663; 0.6792 0.4933 0.2225; 0.8464 0.7456 0.2037; 0.6707 0.6826 0.4735; 0.8467 0.9108 0.4729; 0.6799 0.5080 0.7216; 0.8374 0.7521 0.7286; 0.6687 0.6801 0.9643; 0.8359 0.9163 0.9647"}}, "notes_on_the_results": {"doubts": ["The free path reaches the same state as the route by the layered hexagonal structure over a lower top whose rows are also in step, so that band's barrier may be only an upper bound. The rest of the free path needn't be uniform, though.", "In LDA no saddle was found near the free path's top, so it has no value there."]}, "run_times": ["one route's r²SCAN+rVV10 relaxations and elastic bands in our DFT code, with starts and steps from PET-MAD (96 atoms): 557 s on 8 vCPUs (AMD EPYC).", "a search for paths with PET-MAD, and its r²SCAN+rVV10 saddles in our DFT code, 2 runs (96 atoms): 1,678 to 5,413 s each on 16 vCPUs (AMD EPYC).", "r²SCAN+rVV10 single points in our DFT code, with a search for lower electronic states and Bader charges (96 atoms): 534 s on 8 vCPUs (AMD EPYC).", "the phases, bands and saddle relaxed again in r²SCAN, in our DFT code, with steps from PET-MAD (96 atoms): 506 s on 8 vCPUs (AMD EPYC).", "r²SCAN single points in our DFT code, with a search for lower electronic states (96 atoms): 382 s on 8 vCPUs (AMD EPYC).", "the phases, bands and saddle relaxed again in PBEsol, in our DFT code, with steps from PET-MAD (96 atoms): 1,228 s on 8 vCPUs (AMD EPYC).", "PBEsol single points in our DFT code, with a search for lower electronic states (96 atoms): 155 s on 8 vCPUs (Intel Xeon).", "the phases, bands and saddle relaxed again in LDA, in our DFT code, with steps from PET-MAD (96 atoms): 705 s on 8 vCPUs (Intel Xeon).", "LDA single points in our DFT code, with a search for lower electronic states (96 atoms): 179 s on 8 vCPUs (Intel Xeon).", "HSE06 single points in our DFT code, with a search for lower electronic states (96 atoms): 1,955 s on 16 vCPUs (Intel Xeon).", "r²SCAN+rVV10 single points in our DFT code, with a search for lower electronic states and Berry phases (96 atoms): 202 s on 16 vCPUs (AMD EPYC).", "r²SCAN single points in our DFT code, with a search for lower electronic states and Berry phases (96 atoms): 331 s on 8 vCPUs (AMD EPYC).", "PBEsol single points in our DFT code, with a search for lower electronic states and Berry phases (96 atoms): 214 s on 8 vCPUs (Intel Xeon).", "LDA single points in our DFT code, with a search for lower electronic states and Berry phases (96 atoms): 182 s on 8 vCPUs (Intel Xeon)."]}